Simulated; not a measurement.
{"formula": "UTiF6", "space_group": "Immm", "property": "effective masses", "method": {"name": "r²SCAN+U without spin–orbit coupling or phonons, as the bare bands' conductivity masses, averaged over each edge's carriers at 300 K", "program": "The DFT code and BoltzTraP2 26.3.1"}, "notes": ["A carrier's mass is the harmonic mean over directions.", "The distance to the next band is the least at one k-point, among the states within 0.1 eV of the edge.", "A density-of-states mass is that of one band with both spins which would hold as many carriers.", "The moments are held in their order, which a real crystal may have lost at 300 K. Another order, even of nearly the same energy, can halve or double a heavy mass.", "These masses can depend strongly on the U, and with the same U two codes differed by a quarter in one of our tests. Real carriers in such a crystal may hop as small polarons, which are left out.", "In reality an actinide's 5f bands are much changed by spin–orbit coupling and by correlation, which are left out, so the figures for any edge that is made of them are only a rough guide.", "Coordinates of k are in the reciprocal axes of the conventional cell.", "The remaining notes are on the crystal's structure and ground state.", "The ground state's moments on uranium are the spins alone, without the orbital moments that spin–orbit coupling brings. The real moments on uranium, and their order, may be quite different, or they may vanish.", "An order of f orbitals can distort a crystal far more here than it really does.", "In our tests on five chlorides and bromides, the gap in r²SCAN with a U was up to 1.5 eV too narrow. We have tested no fluoride, whose gap may be several eV too narrow.", "With spin–orbit coupling a gap in r²SCAN+U is usually too narrow, so it needn't be nearer the real one than the gap without.", "r²SCAN+U can choose the wrong magnetic order, or give one to a crystal that really has none."], "caution": "Some of these results are doubtful; see the notes after them.", "values": {"electron_mass_mₑ": 3.3, "electron_masses_by_direction_mₑ": {"along a": 2.4, "along b": 2.5, "along c": 12}, "electron_density_of_states_mass_mₑ": 3.7, "effective_density_of_conduction_states_at_300_K_per_cm3": 1.8e+20, "conduction_bottom_at": "Γ", "distance_to_the_next_conduction_band_of_its_spin_eV": 0.0, "distance_to_the_conduction_bottom_of_the_other_spin_eV": 0.83, "hole_mass_mₑ": 25, "hole_masses_by_direction_mₑ": {"along a": 21, "along b": 24, "along c": 30}, "hole_density_of_states_mass_mₑ": 13, "effective_density_of_valence_states_at_300_K_per_cm3": 1.2e+21, "valence_top_at": "zone-boundary point k = (0, 0.5, 0.5)", "distance_to_the_next_valence_band_of_its_spin_eV": 0.0, "distance_to_the_valence_top_of_the_other_spin_eV": "over 3"}, "structure": {"cell": {"a": 6.01, "b": 6.154, "c": 8.629}, "sites": [["U", "2a", 0, 0, 0], ["Ti", "2c", 0.5, 0.5, 0], ["F", "4i", 0, 0, 0.2675], ["F", "8n", 0.2735, 0.2681, 0]], "relaxed_in": "r²SCAN+U (U = 1 eV on uranium and 1.4 eV on Ti)", "starting_structure": "a calculated one from the Alexandria database"}, "ground_state": {"method": "r²SCAN+U", "program": "dft", "energy_above_hull_meV_per_atom": 92, "magnetic_order": "ferromagnetic"}, "notes_on_the_results": {"notes": ["Holes, whose edge lies at the zone-boundary point k = (0, 0.5, 0.5): 21.3 mₑ along a, 23.6 along b and 30.1 along c, with a harmonic mean of 24.5. Their density-of-states mass, that of one band with both spins which would hold as many carriers as all their valleys do, is 13.2 mₑ. At the edge's own wavevector, the next band of its spin lies 0.07 eV lower. Among the states within 0.1 eV of the edge, that vertical distance falls to zero. The other spin's edge lies about 5.80 eV lower.", "The gap of these bands, 0.74 eV, is well under HSE06's, 1.62, so their edges may be other states than the real ones, or have other shapes.", "The remaining notes are on the crystal's structure and ground state.", "The crystal's relaxation began in space group Fm-3m with 8 atoms in the primitive cell, and didn't keep that symmetry."], "on_the_method": {"known_error": "We have no test on magnets or on bands as narrow as its electrons' and holes', whose masses depend strongly on the functional and the U, and whose real carriers often hop as small polarons."}}, "run_times": {"this_property": ["r²SCAN+U single point with band energies, 5 runs (8 atoms, 288 k-points, spin-polarised): from 16 s (bands at 64 k-points) to 30 s (bands at 320 k-points) on 16 vCPUs (Intel Xeon), summing to 1.9 min.", "BoltzTraP2, band interpolation and Boltzmann transport (8 atoms, 5 bands, 338 irreducible k-points): 5 s on 4 vCPUs (AMD EPYC).", "Together these used 32 vCPU-minutes."]}}